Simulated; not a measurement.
{"formula": "Tl3BSe3", "space_group": "P2_1/m", "property": "point defect", "of": {"defect": "B on Se's site", "site": ["Se", "4f", 0.2456, 0.5822, 0.1669]}, "method": {"name": "HSE06 supercell at one k-point, with the atoms held where r²SCAN+rVV10 left them after a search in PBEsol, and corrected for its size", "program": "VASP 6.6.1, with our DFT code for the band gap and the permittivities, and pydefect 0.10.1 for the correction"}, "notes": ["Charges from +3 to −3 were calculated, in a supercell of 56 atoms whose images lie 12.2 Å apart. There, at one mean-value k-point, away from Γ, VASP relaxed 24 defect structures with PBEsol, and then, with r²SCAN+rVV10, the best at each charge that the defect held. A relaxation stops, often at its first step in the second functional, once it is predicted to gain under 4 meV more in the first or 8 meV in the second, and that gain is counted. One that runs out of steps may have up to 50 meV left. The size correction (after Kumagai and Oba) uses a static permittivity of 22 to 32 by axis. Of two sites it is on the one that is lowest at a charge of −3, by 0.23 eV in PBEsol. Its other charges were started only there, and on another site its levels may differ.", "The remaining notes are on the crystal's structure and ground state.", "Without spin–orbit coupling, a narrow gap in r²SCAN+rVV10 of a compound of Sb, Te, Hg or Tl can be too wide as well as too narrow.", "With spin–orbit coupling a gap in r²SCAN+rVV10 is usually too narrow, so it needn't be nearer the real one than the gap without."], "caution": "Some of these results are doubtful; see the notes after them.", "values": {"host_band_gap_eV": 1.23, "further_charges_may_be_stable": true}, "structure": {"cell": {"a": 5.546, "b": 10.098, "c": 6.832, "beta": 97.01}, "sites": [["Tl", "2e", 0.1921, 0.25, 0.0201], ["Tl", "4f", 0.2679, 0.5571, 0.6672], ["B", "2e", 0.6071, 0.25, 0.7389], ["Se", "2e", 0.3106, 0.25, 0.5519], ["Se", "4f", 0.2456, 0.5822, 0.1669]], "relaxed_in": "r²SCAN+rVV10", "starting_structure": "a measured one from the Crystallography Open Database"}, "ground_state": {"method": "r²SCAN+rVV10", "program": "our DFT code", "energy_above_hull_meV_per_atom": 0, "magnetic_order": "none"}, "notes_on_the_results": {"notes": ["From another starting structure this defect rearranged the whole cell, so a lower form exists, its energies are upper limits, and its levels may be wrong.", "VASP then ran HSE06 on seven of the defect's structures and on the perfect cell, with the atoms held. Those are the states that were stable in r²SCAN or might become so, and the hybrid hasn't tested any other charge. The valence-band top is the perfect cell's highest level, moved by r²SCAN's step from its k-point to the true top, and the gap of 1.2 eV is HSE06's by our DFT code. These values leave out spin–orbit coupling, which narrows the ground state's gap by 0.14 eV.", "As the Fermi level rises through the gap, the defect's charge goes from +3 to +1, then 0, then −1. (+3/+1) lies 0.11 eV above the valence-band top and 1.12 eV below the conduction-band bottom. It takes more than one electron at once (negative U), and there the charge +2 lies 0.16 eV higher. (+1/0) lies 0.74 eV above the valence-band top and 0.49 eV below the conduction-band bottom. (0/−1) lies 0.99 eV above the valence-band top and 0.25 eV below the conduction-band bottom.", "Counting from the valence-band top, the study from r²SCAN+rVV10's energies, in the same gap, has (+1/0) at 0.58 eV; (0/−1) at 0.94 eV.", "At a charge of −1, it has 1 B at 1.57 Å, where Se had 1 B at 1.96 Å, and lies 1.8 Å off the site, and one Tl atom has moved 1.5 Å towards the defect's site. At a charge of 0, with one unpaired electron and 59% of the atoms' spin on two B and one Se, it has 1 B at 1.57 Å, where Se had 1 B at 1.96 Å, and lies 2.0 Å off the site. At a charge of +1, it has 1 B at 1.62 Å, where Se had 1 B at 1.96 Å, and lies 1.9 Å off the site. At a charge of +3, it has 1 B at 1.59 Å, 1 Se at 1.86 Å and 1 Tl at 2.33 Å, where Se had 1 B at 1.96 Å, and lies 2.4 Å off the site, and one Tl atom has moved 1.1 Å towards the defect's site.", "That near the valence-band top, and at so high a charge, (+3/+1) may not lie in the gap at all, given the error of the correction for the cell's size.", "No charge more positive than +3 was calculated, though it may reach one, so a level may be missing. At a charge of 0 and +3 it has moved so far that it is really an interstitial beside a vacancy. Only the nearest neighbours are listed, so longer bonds may be left out.", "The remark that a lower form exists rests on a run at a charge of +5, beyond the charges that were calculated here. So a further charge may be stable, but that doesn't show a lower form at any of these."], "on_the_method": {"known_error": "This sort of defect wasn't checked systematically, but donors' levels deeper than 0.1 eV were 0.3 eV from measured ones on average, and anion vacancies' 0.5 eV."}}, "run_times": {"this_property": ["Our DFT code, r²SCAN single point (14 atoms, 24 k-points): 13 s on 4 vCPUs (AMD EPYC).", "Our DFT code, r²SCAN single point (14 atoms, 108 k-points): 11 s on 16 vCPUs (AMD EPYC).", "Our DFT code, r²SCAN single point with band energies, 3 runs (14 atoms, 24 k-points): from 10 s (bands at 57 k-points) to 13 s (bands at 78 k-points) on 16 vCPUs (AMD EPYC), summing to 33 s.", "Our DFT code, HSE06 single point with band energies (14 atoms, 40 k-points, bands at 5 k-points): 4.2 min on 16 vCPUs (AMD EPYC).", "Our DFT code, r²SCAN single point with band energies (14 atoms, 72 k-points, bands at 4 k-points): 17 s on 4 vCPUs (AMD EPYC).", "Our DFT code, r²SCAN DFPT Γ-point phonons, permittivity and Born charges with their ground state (14 atoms, 60 k-points, further k-points of its own for the field's response): 2.7 min on 16 vCPUs (AMD EPYC).", "pydefect, finite-size charge corrections, 33 runs: 2 to 3 s each on 4 vCPUs, summing to 74 s.", "Its runs, timed or not, include those on the perfect crystal, and the semilocal search for the defect's structures."]}}